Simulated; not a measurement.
{"formula": "NiGeSbO6", "space_group": "P-31c", "property": "magnetic ordering temperature, exchange couplings and magnons", "method": {"name": "r²SCAN linear response, with a classical Monte Carlo", "program": "The DFT code and UppASD 6.0.2", "known_error": "On insulators it came within a fifth of the measured ordering temperature for 10 of 16 in our first test, but within a quarter for only 3 of 11 in a second, where it gave 0.5 to 5 times the measured one."}, "notes": ["These values belong to the calculated collinear order, which may well not be the real one, and another order would have others.", "The spins are turned slightly, with all the electrons free to relax, and the energy is mapped on E = −Σ J e·e over pairs of unit vectors, so a positive J favours parallel spins.", "The response is on a k-mesh of 250 points, with 372 empty bands and a smearing of 0.1 eV.", "The response leaves out the U with which the crystal was relaxed.", "The Curie–Weiss temperature is much rougher than an ordering temperature, and can have the wrong sign where couplings compete.", "The values leave out spin–orbit coupling.", "The remaining notes are on the crystal's structure and ground state.", "In our tests on oxides, the gap in r²SCAN with a U missed measured ones by 0.5 eV on average, and was about as often too wide as too narrow.", "r²SCAN+U can choose the wrong magnetic order, or give one to a crystal that really has none."], "caution": "Some of these results are doubtful; see the notes after them.", "structure": {"cell": {"a": 5.058, "c": 8.579}, "sites": [["Ni", "2b", 0, 0, 0], ["Ge", "2c", "1/3", "2/3", 0.25], ["Sb", "2d", "2/3", "1/3", 0.25], ["O", "12i", 0.0138, 0.3562, 0.1301]], "relaxed_in": "r²SCAN+U (U = 2.4 eV on Ni)", "starting_structure": "a calculated one from the Alexandria database"}, "values": {"neel_temperature_K": null}, "ground_state": {"method": "r²SCAN+U", "program": "dft", "energy_above_hull_meV_per_atom": 171, "magnetic_order": "antiferromagnetic"}, "notes_on_the_results": {"notes": ["Since this calculation closes the gap, none of the figures below is given as a value.", "In this calculation it is a metal, although the ground state has a gap, so what follows are a metal's couplings and may be far from the insulator's. Its spins are Ni 3.15 μB, with what they induce around them. The moment on O (0.31 μB) counts as induced, and not as a spin.", "The chief couplings in meV, each with the first atom's number of such neighbours and how their spins lie: Ni–Ni +11.1 (2 at 4.29 Å, parallel), +5.4 (2 at 5.06 Å, parallel), +1.3 (4 at 5.06 Å, opposed), +8.0 (2 at 6.63 Å, parallel), −2.6 (6 at 6.63 Å, 67% opposed), +0.6 (4 at 6.63 Å, opposed), +3.0 (2 at 9.96 Å, parallel), +0.2 (10 at 9.96 Å, 80% opposed).", "All of one atom's couplings add up to: Ni +49.1 meV. In such a sum each counts as positive where it favours this order. The model fades them out between 7 and 14 Å, and each sum is of the faded ones, though the chief couplings are given whole. Pairs that the crystal's symmetry relates have different couplings in this order, which no Heisenberg model on a rigid lattice would give. One cause may be that the order strains the cell, so that the pairs' lengths differ from those listed by up to 0.23 Å. The couplings are therefore averaged for all but the magnons, and then add up to: Ni +14.0 meV. In the model, parallel spins lie 16 meV per spin below this order, with the structure held.", "Cooled in UppASD, the model ends in another collinear order, 16 meV per spin below this order. That gain is 69.5% of the cooled state's energy. In that state the Ni–Ni pairs at 5.06 Å that are opposed in this order have a mean cosine of +1.00, and the Ni–Ni pairs at 6.63 Å that are opposed in this order have a mean cosine of +1.00.", "In a classical Monte Carlo (UppASD) the cooled state orders at 130 K, against 178 K in mean field. That state isn't the collinear order that was calculated. Couplings from small turns may not hold so far from the calculated order, so they suggest only that turning some spins would lower it. The Curie–Weiss temperature is +178 K.", "The remaining notes are on the crystal's structure and ground state.", "In its magnetic order, a distortion strains the crystal by up to 2.8% and shifts atoms by up to 0.08 Å, which is averaged out in the structure that is given.", "The ground state's band edges weren't searched for again with spin–orbit coupling, so its gap with that may be too wide."]}, "run_times": {"this_property": ["r²SCAN single point (36 atoms, 54 k-points, spin-polarised, light settings): 30 s on 16 vCPUs (AMD EPYC).", "r²SCAN single point with exchange couplings (36 atoms, 250 k-points, spin-polarised): 1.9 h on 32 vCPUs (AMD EPYC).", "UppASD, classical Heisenberg Monte Carlo temperature scan with the model's ground state and spin waves (4 spins and 268 couplings per cell, supercells of some thousands of spins): 34 s on 16 vCPUs (AMD EPYC).", "Together these used 62 vCPU-hours."]}}